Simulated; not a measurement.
{"formula": "BaPdPtAs2", "space_group": "I4/mmm", "property": "relaxed structure and formation energy", "method": {"name": "r²SCAN", "program": "dft", "known_error": "On compounds other than oxides and halides in our tests, it missed measured formation enthalpies by 0.06 eV per atom and volumes by 1.6% on average. Its competing phases and elements may have used any of our builds. Put on one zero, their energies agreed within 0.13 meV per atom in nine of ten, but about one magnetic run in fifty ended in another state."}, "notes": ["A learned potential took the relaxation's first steps, and DFT finished it. No distortion of lower symmetry was looked for, except any that an order of spins or orbitals brings, so the crystal may be unstable against one.", "The values with spin–orbit coupling rest on a further run, with no atom moved. All the others leave it out.", "The hull is built from a list of measured and predicted phases of these elements, in the same method. Most of those were relaxed by a learned potential and then loosely by DFT, which in a few left the potential's cell as it was.", "In our tests the cohesive energies of 22 transition metals missed by 0.4 eV per atom on average, and a compound carries its elements' errors in proportion.", "The states at the Fermi level are averaged over about 0.1 eV.", "A label such as As1 counts that element's sites, in the structure's order.", "Our list of phases has no other structure of this formula, so none was compared."], "values": {"formation_energy_eV_per_atom": -0.889, "energy_above_hull_meV_per_atom": 10, "cohesive_energy_eV_per_atom": 4.4, "band_gap_eV": 0.0, "states_at_fermi_level_per_eV_per_atom": 0.39, "unenhanced_sommerfeld_coefficient_mJ_per_K2_per_mol_of_atoms": 0.91, "density_g_per_cm3": 9.25, "volume_Å3_per_atom": 21.14, "magnetic_order": "none", "formation_energy_with_spin_orbit_eV_per_atom": -0.881, "band_gap_with_spin_orbit_eV": 0.0, "states_at_fermi_level_with_spin_orbit_per_eV_per_atom": 0.37, "dimensions_of_bonding": 3, "is_polar": false, "nearest_neighbours_Å": {"Pt–As": 2.53, "Pd–As": 2.67, "Ba–Pd": 3.4}, "neighbours": {"Ba": "4 Pd at 3.40 Å, 8 As (4 at 3.41 and 4 at 3.44 Å) and 5 Pt (4 at 3.54 and 1 at 3.69 Å)", "Pd": "4 As at 2.67 Å, 4 Pd at 3.21 Å and 4 Ba at 3.40 Å", "Pt": "5 As (4 at 2.53 and 1 at 2.61 Å) and 5 Ba (4 at 3.54 and 1 at 3.69 Å) [distorted PtAs₅ square pyramid]", "As1": "4 Pt at 2.53 Å and 4 Ba at 3.44 Å", "As2": "1 Pt at 2.61 Å, 4 Pd at 2.67 Å, 1 As at 2.80 Å and 4 Ba at 3.41 Å"}, "shortest_distances_of_other_pairs_Å": {"Pt–Pt": 3.9}, "lowest_mixture_of_other_formulas": [{"formula": "BaPt4As6", "space_group": "C2/c", "share_of_atoms": 0.287, "formation_energy_eV_per_atom": -0.776, "structure_is_from": "the Materials Project"}, {"formula": "BaPtAs", "space_group": "P2_13", "share_of_atoms": 0.287, "formation_energy_eV_per_atom": -1.157, "structure_is_from": "the Materials Project"}, {"formula": "BaPd5As3", "space_group": "Cmcm", "share_of_atoms": 0.235, "formation_energy_eV_per_atom": -0.675, "structure_is_from": "Alexandria"}, {"formula": "Ba3Pd4As4", "space_group": "Pmmm", "share_of_atoms": 0.191, "formation_energy_eV_per_atom": -0.976, "structure_is_by_analogy": true}], "energy_above_that_mixture_meV_per_atom": 10}, "structure": {"cell": {"a": 4.545, "c": 20.469}, "sites": [["Ba", "4e", 0, 0, 0.1236], ["Pd", "4c", 0, 0.5, 0], ["Pt", "4e", 0, 0, 0.3039], ["As", "4d", 0, 0.5, 0.25], ["As", "4e", 0, 0, 0.4315]], "relaxed_in": "r²SCAN", "before_relaxation": {"source": "a calculated one, made by putting other elements into a structure from the Materials Project or the Crystallography Open Database and relaxing it with the learned potential PET-OMat", "space_group": "I4/mmm", "cell": {"a": 4.569, "c": 20.719}, "sites": [["Ba", "4e", 0, 0, 0.124], ["Pd", "4c", 0, 0.5, 0], ["Pt", "4e", 0, 0, 0.3047], ["As", "4d", 0, 0.5, 0.25], ["As", "4e", 0, 0, 0.4315]]}}, "notes_on_the_results": {"notes": ["Through its 8 As, Ba shares faces with 4 Ba and 5 Pt, edges with 4 Ba and 4 Pd, and corners with 4 Ba, 8 Pd and 4 Pt. Through its 4 As, Pd shares edges with 4 Ba and 6 Pd, and corners with 8 Ba and 4 Pt. Through its 5 As, Pt shares faces with 5 Ba, edges with 4 Pt, and corners with 4 Ba, 4 Pd and 4 Pt (Pt–As–Pt 128°).", "The formation energy is relative to bcc Ba, fcc Pd (ferromagnetic in r²SCAN, unlike the real metal; the moments lower that metal by about 10 meV per Pd atom), fcc Pt and black As (not its usual form).", "No lower state came from starting with parallel or opposed spins."]}, "run_times": {"relaxation_and_ground_state": ["The learned potential PET-MAD, first guess at the structure, which DFT may not use (10 atoms): 14 s on 4 vCPUs (AMD EPYC).", "r²SCAN single point, 10 runs: from 7 s (10 atoms, 144 k-points, light settings) to 45 s (20 atoms, 72 k-points, spin-polarised, light settings) on 4 vCPUs (AMD EPYC), summing to 3.0 min.", "r²SCAN single point, 2 runs (20 atoms, spin-polarised, light settings): 23 s (72 k-points) and 23 s (100 k-points) on 16 vCPUs (AMD EPYC).", "r²SCAN relaxation, 2 runs (10 atoms): 11 s (243 k-points, 6 steps) and 13 s (512 k-points, 5 steps) on 16 vCPUs (AMD EPYC).", "r²SCAN single point with band energies (10 atoms, 243 k-points, bands at 127 k-points): 13 s on 16 vCPUs (AMD EPYC).", "r²SCAN single point with density of states (10 atoms, 147 k-points, 1,176-point k-mesh for the density of states): 13 s on 16 vCPUs (AMD EPYC).", "r²SCAN+SOC single point with density of states (10 atoms, 147 k-points, 1,176-point k-mesh for the density of states): 27 s on 16 vCPUs (AMD EPYC).", "Together these used 46 vCPU-minutes."]}}